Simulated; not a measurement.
{"formula": "CaCuP", "space_group": "P6_3/mmc", "property": "surface energy and work function", "of": {"face": "(0 0 0 1)", "termination": "half a plane of Ca, with CuP at 1.97 Å beneath it as cut"}, "method": {"name": "r²SCAN on a slab", "program": "dft", "known_error": "In our r²SCAN tests, work functions were 0.2 eV too low on average and up to 0.7 (37 faces of 16 crystals), and five elements' mean surface energies within 21% of measurement; compounds' are untested."}, "notes": ["The surface stress is rough: in our test on one face of a metal, it went from 0.8 to 1.9 N/m with the mesh and the thickness.", "The cut leaves half of one plane on each side, and a face that ends in a whole plane can have very different values.", "The cut breaks 21.5 Ca–Cu (3.04 Å) and 21.5 Ca–P (3.04 Å) bonds per nm², for the two new faces together.", "The slab is bare and stoichiometric. A learned potential (PET-OMat) chose its cut and starting positions, from which r²SCAN relaxed it. A reconstruction may have been missed, and no other thickness was tried."], "caution": "Some of these results are doubtful; see the notes after them.", "values": {"surface_energy_J_per_m2": 1.23, "work_function_eV": 2.04, "tensile_surface_stress_averaged_over_directions_N_per_m": 0.3, "outer_atoms_move_out_from_slab_middle_A": {"Ca": -0.33}}, "structure": {"cell": {"a": 4.01, "c": 7.895}, "sites": [["Ca", "2a", 0, 0, 0], ["Cu", "2c", "1/3", "2/3", 0.25], ["P", "2d", "1/3", "2/3", 0.75]], "relaxed_in": "r²SCAN", "starting_structure": "a calculated one from the Materials Project", "slab": {"atoms": 24, "thickness_A": 15.8, "surface_cell": {"a": 4.01, "b": 6.95, "gamma": 90.0}}}, "ground_state": {"method": "r²SCAN", "program": "dft", "energy_above_hull_meV_per_atom": 0, "magnetic_order": "none"}, "notes_on_the_results": {"notes": ["Those differ slightly, which adds to the error of any difference between the runs, and can by itself fail a check.", "The remaining notes are on the crystal's structure and ground state.", "The ground state's bands, in r²SCAN, touch or overlap only slightly, and that functional can close a real gap."]}, "run_times": {"this_property": ["The learned potential PET-OMat, first guess at the structure, which DFT may not use (6 atoms): 8 s on 4 vCPUs (AMD EPYC).", "The learned potential PET-OMat, screening and relaxations of candidate slabs, 3 runs (at most 112 atoms): from 23 s (1 face) to 2.7 min (13 faces) on 16 vCPUs, summing to 3.7 min.", "r²SCAN relaxation in a fixed cell, 4 runs (cell with vacuum): from 16 s (24 atoms, 54 k-points, 4 steps) to 3.1 min (60 atoms, 25 k-points, 5 steps) on 16 vCPUs, summing to 6.3 min.", "r²SCAN single point, 5 runs: from 35 s (12 atoms, 1,008 k-points) to 2.2 min (30 atoms, 98 k-points, cell with vacuum) on 16 vCPUs, summing to 6.3 min.", "r²SCAN single point, 2 runs (6 atoms): 53 s (2,058 k-points) and 54 s (2,100 k-points) on 4 vCPUs (AMD EPYC).", "r²SCAN single point with band energies, 2 runs (cell with vacuum): 2.9 min (30 atoms, 84 k-points, bands at 21 k-points) and 3.9 min (60 atoms, 49 k-points, bands at 20 k-points) on 16 vCPUs.", "r²SCAN single point (24 atoms, 112 k-points, cell with vacuum): 76 s on 16 vCPUs (Intel Xeon).", "Together these used 6.6 vCPU-hours.", "These runs were for 4 cuts of its faces together."]}}